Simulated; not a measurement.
{"formula": "CsLiReBr6", "space_group": "P-31c", "property": "relaxed structure and formation energy", "method": {"name": "r²SCAN+rVV10", "program": "dft"}, "notes": ["A learned potential took the relaxation's first steps, and DFT finished it. No distortion of lower symmetry was looked for, except any that an order of spins or orbitals brings, so the crystal may be unstable against one.", "The values with spin–orbit coupling rest on a further run, with no atom moved and the spins started along c. All the others leave it out.", "The hull is built from a list of measured and predicted phases of these elements, in the same method. Most of those were relaxed by a learned potential and then loosely by DFT, which in a few left the potential's cell as it was.", "In our tests the cohesive energies of 22 transition metals missed by 0.4 eV per atom on average, and a compound carries its elements' errors in proportion.", "The formation energy is relative to bcc Cs, bcc Li, hcp Re and solid Br₂.", "Our list of phases has no other structure of this formula, so none was compared.", "Its gap is called direct or indirect in the zone of the magnetic cell, which is twice as large as the crystal's primitive cell and folds its bands.", "Without a U, the gap in r²SCAN+rVV10 of a compound with moments on an open d shell can be several times too narrow.", "With spin–orbit coupling a gap in r²SCAN+rVV10 is usually too narrow, so it needn't be nearer the real one than the gap without.", "The magnetic orders were compared without spin–orbit coupling, which is strong on Re, and can change which is lowest.", "r²SCAN+rVV10 can choose the wrong magnetic order, or give one to a crystal that really has none."], "caution": "Some of these results are doubtful; see the notes after them.", "structure": {"cell": {"a": 6.712, "c": 16.265}, "sites": [["Cs", "2b", 0, 0, 0], ["Li", "2c", "1/3", "2/3", 0.25], ["Re", "2d", "2/3", "1/3", 0.25], ["Br", "12i", 0.0192, 0.3696, 0.6604]], "relaxed_in": "r²SCAN+rVV10", "before_relaxation": {"source": "a calculated one from the Alexandria database", "space_group": "P-31c", "cell": {"a": 6.931, "c": 16.337}, "sites": [["Cs", "2b", 0, 0, 0], ["Li", "2c", "1/3", "2/3", 0.25], ["Re", "2d", "2/3", "1/3", 0.25], ["Br", "12i", 0.0236, 0.3799, 0.6602]]}}, "values": {"formation_energy_eV_per_atom": -1.07, "energy_above_hull_meV_per_atom": 80, "cohesive_energy_eV_per_atom": 3.21, "band_gap_eV": 1.89, "gap_is_direct": false, "least_direct_gap_eV": 1.91, "density_g_per_cm3": 4.22, "volume_Å3_per_atom": 35.26, "magnetic_order": "antiferromagnetic", "kind_of_order_is_decided_in_this_method": true, "net_moment_μB_per_formula_unit": 0.0, "formation_energy_with_spin_orbit_eV_per_atom": -1.06, "band_gap_with_spin_orbit_eV": 1.63, "dimensions_of_bonding": 3, "is_polar": false, "nearest_neighbours_Å": {"Re–Br": 2.52, "Li–Br": 2.68, "Cs–Br": 3.56}, "neighbours": {"Cs": "6 Br at 3.56 Å", "Li": "6 Br at 2.68 Å [LiBr₆ octahedron, angles 80 to 94°]", "Re": "6 Br at 2.52 Å [ReBr₆ octahedron, angles 87 to 93°]", "Br": "1 Re at 2.52 Å, 1 Li at 2.68 Å and 1 Cs at 3.56 Å"}, "shortest_distances_of_other_pairs_Å": {"Li–Re": 3.88}, "lowest_mixture_of_other_formulas": [{"formula": "Cs2ReBr6", "space_group": "Fm-3m", "share_of_atoms": 0.5, "formation_energy_eV_per_atom": -1.277, "structure_is_by_analogy": true}, {"formula": "Li2ReBr6", "space_group": "P-31m", "share_of_atoms": 0.5, "formation_energy_eV_per_atom": -1.023, "structure_is_from": "our own calculations"}], "energy_above_that_mixture_meV_per_atom": 80}, "notes_on_the_results": {"notes": ["Through its 6 Br, Li shares edges with 3 Re. Through its 6 Br, Re shares edges with 3 Li. That count leaves out Cs.", "Its band edges weren't searched for again with spin–orbit coupling, so its gap with that may be too wide."], "on_the_method": {"known_error": "On compounds with a large volume per atom in our tests, it missed measured formation enthalpies by 0.06 eV per atom and volumes by 1.7% on average. Its competing phases and elements may have used any of our builds. Put on one zero, their energies agreed within 0.13 meV per atom in nine of ten, but about one magnetic run in fifty ended in another state."}}, "run_times": {"relaxation_and_ground_state": ["The learned potential PET-MAD, first guess at the structure, which DFT may not use (18 atoms): 13 s on 4 vCPUs (AMD EPYC).", "r²SCAN+rVV10 single point, 6 runs (spin-polarised): from 10 s (18 atoms, 32 k-points) to 34 s (36 atoms, 16 k-points, light settings) on 16 vCPUs (Intel Xeon), summing to 96 s.", "r²SCAN+rVV10 single point, 4 runs (18 atoms, light settings): from 13 s (12 k-points) to 27 s (12 k-points, spin-polarised) on 4 vCPUs, summing to 73 s.", "r²SCAN+rVV10 relaxation, 4 runs (spin-polarised): from 15 s (18 atoms, 108 k-points, 2 steps) to 90 s (36 atoms, 54 k-points, 4 steps) on 16 vCPUs, summing to 2.4 min.", "r²SCAN+rVV10 single point with band energies, 3 runs (36 atoms, spin-polarised): from 47 s (6 k-points, bands at 12 k-points) to 4.6 min (54 k-points, bands at 52 k-points) on 16 vCPUs (Intel Xeon), summing to 8.8 min.", "r²SCAN+rVV10+SOC single point with band energies (36 atoms, 6 k-points, bands at 12 k-points): 2.2 min on 16 vCPUs (Intel Xeon).", "Together these used 4.1 vCPU-hours."]}}